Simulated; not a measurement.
{"formula": "Rb2KLiTe2", "space_group": "Ibam", "property": "band gap", "method": {"name": "HSE06, without phonons or spin–orbit coupling, but for the values that name the coupling", "program": "dft", "known_error": "In our tests on 150 semiconductors to which it gave 1 to 4 eV, HSE06 missed the measured gap by 0.3 eV on average, and was up to about 1 eV too narrow in ionic ones."}, "notes": ["The change that spin–orbit coupling makes to the gap is from HSE06 made self-consistent with it.", "In our tests on 16 gaps under 4 eV, HSE06 with the coupling was 0.2 eV narrower than measured on average, and it can be 1 eV narrower in an ionic crystal.", "Coordinates of k are in the reciprocal axes of the conventional cell."], "structure": {"cell": {"a": 7.827, "b": 16.002, "c": 7.29}, "sites": [["Rb", "8j", 0.2307, 0.329, 0], ["K", "4a", 0, 0, 0.25], ["Li", "4b", 0.5, 0, 0.25], ["Te", "8j", 0.2083, 0.6037, 0]], "relaxed_in": "r²SCAN+rVV10", "starting_structure": "a calculated one from the Alexandria database"}, "values": {"band_gap_eV": 2.85, "gap_type": "indirect, but nearly direct", "valence_top_at": "zone-boundary point k = (0, 1, 0)", "conduction_bottom_at": "Γ", "least_direct_gap_eV": 2.88, "least_direct_gap_at": "Γ", "band_gap_with_spin_orbit_eV": 2.64, "gap_type_with_spin_orbit": "direct, or nearly so", "least_direct_gap_with_spin_orbit_eV": 2.64}, "ground_state": {"method": "r²SCAN+rVV10", "program": "dft", "energy_above_hull_meV_per_atom": 51, "band_gap_eV": 2.53, "band_gap_with_spin_orbit_eV": 2.34, "magnetic_order": "none"}, "run_times": {"this_property": ["HSE06 single point with band energies, 2 runs (12 atoms): 8 s (9 k-points, bands at 1 k-point) and 30 s (32 k-points, bands at 3 k-points) on 16 vCPUs (Intel Xeon).", "HSE06+SOC single point with band energies (12 atoms, 9 k-points, bands at 1 k-point): 1.9 min on 16 vCPUs (Intel Xeon).", "Together these used 41 vCPU-minutes."]}}